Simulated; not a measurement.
{"series": "P in place of Ga at the dislocations of GaSb", "what_changes": "the dislocation", "about": "These values are gathered from the members' own records, and the series may have further members that aren't given here. A pair of members is compared in the methods that have both. The methods disagree on it if two put it in opposite orders, each by more than any stated margin, and it's otherwise too close to tell if one is within that margin. Signs are counted likewise. A percentage is null where the mean size is within the margin. Agreement between methods doesn't show that they're right.", "quantities": [{"quantity": "the binding energy at the best place found, with the Fermi level at mid-gap unless a note says otherwise, in eV (positive for attraction)", "methods_and_checks": ["Plane-wave PAW DFT, on periodic arrays of dislocations 1 to 4 nm apart. r²SCAN relaxed the structures, and the other methods are single points. This kind of calculation missed its small check against measurements. In Si, r²SCAN binds neutral O 44% and neutral B 90% more strongly than measured, and neutral Au 53% more weakly, though measurements average over sites. A weaker check of sites, mostly against images of nitride alloys, passed with 9 of 10: in eight cases in GaN, AlN and diamond (four from one experiment) r²SCAN puts the solute on the observed side of the core, as its size alone would, and in GaN it picks the dislocation that gathers more Al, but not the one that gathers more Mg. Binding energies in other hosts, and the charge levels, are unchecked."], "members": [{"member": "90° Shockley partial (Ga core; double period)", "note": "Its charge is +2 at the core and +1 in the perfect crystal. The guest has left its site and is bonded to Ga, as when it changes places with a neighbour, both at the core and in the perfect crystal. Its record lists doubts.", "r²SCAN": 1.3, "HSE06": 1.41, "dielectric-dependent r²SCAN hybrid": 1.34}, {"member": "90° Shockley partial (Sb core; double period)", "note": "Its charge is −2 at the core and +1 in the perfect crystal. The guest has left its site and is bonded to Ga, as when it changes places with a neighbour, both at the core and in the perfect crystal. In r²SCAN the clean cell would itself take up charge at that Fermi level, so the neutral line isn't the true reference there. Its record lists other doubts.", "r²SCAN": 1.51, "HSE06": 1.54, "dielectric-dependent r²SCAN hybrid": 1.57}, {"member": "30° Shockley partial (Ga core)", "note": "Its charge is +2 at the core and +1 in the perfect crystal. The guest has left its site and is bonded to Ga, as when it changes places with a neighbour, both at the core and in the perfect crystal. Its record lists doubts.", "r²SCAN": 1.01, "HSE06": 1.13, "dielectric-dependent r²SCAN hybrid": 1.04}, {"member": "30° Shockley partial (Sb core)", "note": "Its charge is 0 at the core and +1 in the perfect crystal. The guest has left its site and is bonded to Ga, as when it changes places with a neighbour, both at the core and in the perfect crystal. Its record lists doubts.", "r²SCAN": 0.85, "HSE06": 0.89, "dielectric-dependent r²SCAN hybrid": 0.88}], "agreement": {"margin": 0.03, "all methods": {"on_each_member's_sign": {"agree": 4, "disagree": 0}, "on_each_pair's_order": {"agree": 6, "disagree": 0}}, "HSE06 against r²SCAN": {"on_each_member's_sign": {"agree": 4, "disagree": 0}, "on_each_pair's_order": {"agree": 6, "disagree": 0}, "mean_difference": 0.075, "mean_absolute_difference_as_percent_of_the_mean_size": 6.4, "mean_absolute_difference_in_changes_between_members_as_percent_of_their_mean_size": 15.0}, "dielectric-dependent r²SCAN hybrid against r²SCAN": {"on_each_member's_sign": {"agree": 4, "disagree": 0}, "on_each_pair's_order": {"agree": 6, "disagree": 0}, "mean_difference": 0.04, "mean_absolute_difference_as_percent_of_the_mean_size": 3.4, "mean_absolute_difference_in_changes_between_members_as_percent_of_their_mean_size": 4.4}}}]}